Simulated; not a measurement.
{"molecule": "AsH", "what": "The cross section and rate for the ionisation of arsenic monohydride by electrons, with its polarisability, in the gas", "formula": "HAs", "about": "Each species is calculated as one molecule in vacuum, in its lowest form found. Molecules are chosen to fill series, and some have never been made.", "series": ["The ions of MH, in the gas", "The ions of AsX, in the gas", "The ions of AsOₙH, in the gas", "The ions of AsHₙ, in the gas", "The ions of AsHMeₙ, in the gas", "The ions of AsHFₙ, in the gas", "The ions of AsHClₙ, in the gas", "The ions of AsHBrₙ, in the gas"], "method": {"structure": "The lowest form found of the neutral, a triplet, from starts that the learned potential OrbMol-v2 proposed. It was relaxed in ωB97X-D3(BJ), in PySCF.", "cross_section": "The binary-encounter-Bethe (BEB) model of Kim and Rudd (Phys. Rev. A 50, 3954), a formula with no fitted constant, on the binding and kinetic energies of Hartree–Fock orbitals from PySCF 2.15.1. Those are in def2-TZVP. The level with the largest share (95%) of the orbital that ωB97X-D3(BJ)'s ion lacks is moved to ωB97M-V's vertical ionisation energy, as is any that lies above that, and the others keep Hartree–Fock's energies, which are often too deep. The rates depend strongly on those levels, so they're rougher than the peak. It's the total over all the ions that a collision gives, but leaves out excitation followed by autoionisation. Orbitals of like energies are listed together. Atoms beyond Ne have that basis uncontracted, and SBKJC core potentials, after Huo and Kim (Chem. Phys. Lett. 319, 576). Ionisation from those cores is left out.", "on_G₀W₀'s_levels": "The same sum, on ωB97X-D3(BJ)'s orbitals in that basis, with their binding energies from PySCF's G₀W₀ (density-fitted, by analytic continuation), and with no level moved. Each estimates a band of the photoelectron spectrum, without spin–orbit coupling, though beyond about 20 eV a real band often breaks up into satellites. Levels that DFT puts deeper than 40 eV only keep DFT's energies, and are marked so. A level's make-up is Löwdin's, in the free atoms' orbitals. Each spin has levels of its own, which only roughly stand for the ion's multiplets.", "dipole_and_polarisability": "ωB97M-V without its VV10 term, in PySCF, with all electrons in x2c-TZVPPall and diffuse functions. The polarisability is the electronic part alone, from the dipole in small static fields."}, "checks_against_measurements": ["On 13 measured peak cross sections of main-group molecules (etchants, CO2 and halides of Si, Ga, Ge and Sn), BEB on Hartree–Fock's levels is off by a mean of 1.54 Å² (20.6%), and it misses the limits that were set beforehand (20% in values, 50% in their differences, and 85% of those with the right sign). Its mean signed error is -9.8%, and its largest is 3.71 Å². Its differences between related molecules are 38% off, and 10 of the 11 that are clearly not zero have the right sign. On those 13, BEB on G₀W₀'s levels is off by 22.7%, and misses the limits too. On 7 more (alcohols, oxides of nitrogen and C2H2), which are too few to judge, the two are off by 12.5% and 20.6%, or 16.1% and 19.5% with a rough value for SiMe4.", "The rates, and the cross sections away from the peak, aren't checked.", "On 240 measured photoelectron bands up to 20 eV, of 50 small closed-shell molecules with no metal (matched in order), G₀W₀ is off by a mean of 0.24 eV (1.6%) and at most 1.0 eV, which passes the limit of 3% that was set beforehand. On 58 measured first bands of closed shells, many with heavy atoms, G₀W₀ is off by a mean of 0.15 eV (1.3%) and at most 0.5 eV, which passes the limit of 3% that was set beforehand. Radicals' aren't checked.", "On 16 measured polarisabilities (of hydrides, halides, three metallocenes and OsO4), ωB97M-V is off by a mean of 0.31 Å³ (3.6%), which passes the limit of 6% that was set beforehand, as do its trends. It had no case like this one, so this counts as unchecked."], "vertical_ionisation_energy_eV": {"ωB97M-V": 9.43, "PBE0-D3(BJ)": 9.63, "r²SCAN-D4": 9.79, "B2GP-PLYP-D3(BJ)": 9.48, "CCSD(T)": 9.55}, "Hartree–Fock_orbitals_[binding_eV,kinetic_eV,electrons]": [[9.9, 12.8, 2, "moved to the ionisation energy"], [11.4, 13.6, 1], [12.3, 14.1, 1], [18.8, 10.6, 1], [22.9, 9.8, 1]], "BEB_cross_section_Å²": {"10 eV": 0.136, "12 eV": 0.661, "15 eV": 1.64, "20 eV": 2.84, "30 eV": 4.18, "50 eV": 4.82, "70 eV": 4.68, "100 eV": 4.22, "200 eV": 3.01, "500 eV": 1.63, "1000 eV": 0.955}, "its_peak": {"eV": 52, "Å²": 4.82}, "BEB_rate_coefficient_for_Maxwellian_electrons_m³_per_s": {"kT = 2 eV": {"value": 3.1e-16, "with_the_methods'_highest_and_lowest_ionisation_energies": [2.5e-16, 3.1e-16]}, "kT = 3 eV": {"value": 2.1e-15, "with_the_methods'_highest_and_lowest_ionisation_energies": [1.8e-15, 2.1e-15]}, "kT = 5 eV": {"value": 1.1e-14, "with_the_methods'_highest_and_lowest_ionisation_energies": [1e-14, 1.1e-14]}, "kT = 10 eV": {"value": 4.5e-14, "with_the_methods'_highest_and_lowest_ionisation_energies": [4.3e-14, 4.5e-14]}}, "on_G₀W₀'s_levels": {"G₀W₀_levels_[binding_eV,kinetic_eV,electrons,make-up]": [[9.6, 13.0, 2, "99% As 4p"], [11.5, 14.0, 1, "52% As 4p, 28% H 1s"], [12.3, 14.4, 1, "53% As 4p, 32% H 1s"], [18.3, 10.3, 1, "73% As 4s, 25% H 1s"], [19.7, 10.1, 1, "82% As 4s"]], "BEB_cross_section_Å²": {"10 eV": 0.0825, "12 eV": 0.573, "15 eV": 1.52, "20 eV": 2.72, "30 eV": 4.15, "50 eV": 4.82, "70 eV": 4.69, "100 eV": 4.24, "200 eV": 3.03, "500 eV": 1.64, "1000 eV": 0.96}, "its_peak": {"eV": 52, "Å²": 4.83}, "BEB_rate_coefficient_for_Maxwellian_electrons_m³_per_s": {"kT = 2 eV": 2.7e-16, "kT = 3 eV": 1.9e-15, "kT = 5 eV": 1e-14, "kT = 10 eV": 4.4e-14}, "agreement": "Its first level, at 9.63 eV, is 1% above ωB97M-V's vertical ionisation energy without its spin–orbit shift. Its peak is within 1% of that on Hartree–Fock's levels, and its rate at kT = 3 eV is 8% below theirs."}, "in_ωB97M-V": {"dipole_moment_D": 0.09, "mean_polarisability_Å³": 5.01}, "atoms_in_ωB97X-D3(BJ)_Å": "As 0.000 0.000 0.000; H -1.426 -0.418 0.348", "run_times": ["ωB97X-D3(BJ) relaxations of a neutral species, with its vibrations, and its single points in four functionals and with spin–orbit coupling, and its ions at that structure, its Hartree–Fock orbitals and its dipole in small fields, in PySCF (2 atoms): 39 s on 4 vCPUs (AMD EPYC).", "ωB97X-D3(BJ) single points of a neutral and its cation, with the neutral's Hartree–Fock orbitals and G0W0 levels, in PySCF (2 atoms): 12 s on 4 vCPUs (AMD EPYC)."]}